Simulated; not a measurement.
{"material": "amorphous Ge₂Ta₂O₉ on GaN", "family": "amorphous insulators on GaN and silicon carbide", "design": {"channel": "GaN", "host": "Ge", "guest": "Ta", "share": 0.5, "nitrogen": 0}, "what": "one cell of amorphous Ge₂Ta₂O₉", "formula": "Ta16Ge16O72", "method": "Quenched from the melt with the learned potential PET-MAD, which also gave the vibrations, and relaxed with its cell in r²SCAN (our DFT code). The gap with vibrations is from one snapshot, so its difference from the gap at rest is noisy. A gap is at Γ. It passes over one filled level for every 20 anions, and up to as many empty ones that are spread over fewer than ten atoms. The optical permittivity is from r²SCAN in VASP.", "check_against_measurements": {"summary": "Barriers for holes were compared with 18 photoemission values from three groups, mostly of simple oxides on GaN. A change of insulator within one group's values was 0.63 eV off, against 1.03 eV for predicting no change, but among the metal oxides alone it was hardly better than predicting no change. Barriers for electrons failed the same check (1.6 eV off, no better than no change), and oxynitrides, the interface's own dipole and the other properties are unchecked.", "properties": {"barrier for holes": {"bar": "missed, with an error in a change of 0.63 eV, where 0.5 was allowed and predicting no change gives 1.03", "least_change_taken_as_resolved": "0.65 eV"}}, "failed": {"barrier for electrons": "an error in a change of 1.63 eV, against a bar of 0.50 and 1.60 for predicting no change"}}, "known_limit": "Against 12 measured cases on GaN and SiC, ten of this method's conduction edges were within about 0.8 eV, as often high as low. MgO's was about 3 eV too low, and that of an oxide of Al and Ti 1.5 eV too high. So a change in the barrier for electrons between insulators was no better than predicting none.", "caveats": ["By our own rule, a cell is partly crystallised if its cations' strongest Bragg peak is over half a perfect crystal's. Glassy ones have 0.15 to 0.4 of it, and some lie between.", "The hybrid's gaps of these glasses can miss those of real films by about 2 eV either way. Silica's is 9.9 eV against a measured 8.9 (Afanas'ev and Stesmans, 2000), and MgO's barriers on GaN are 2.3 eV for holes and 0.1 for electrons, against a measured 1.2 and 2.8 (Supardan and colleagues, 2019)."], "quench_ps": 14.1, "partly_crystallised": false, "density_g_cm3": 5.194, "optical_permittivity_zz": 3.253, "gap_ev": {"r2scan": 4.124, "hse06": 5.296, "dielectric_dependent_pbe0": 6.631, "dielectric_dependent_pbe0_with_vibrations": 6.298}, "cations": {"Ge": {"anions_around": 4.062, "median_bond_angstrom": 1.75}, "Ta": {"anions_around": 5.5, "median_bond_angstrom": 1.936}}, "largest_force_left_ev_angstrom": 0.045, "structure_from_learned_potential": {"lattice_angstrom": [[11.874, 0.0, 0.0], [0.0, 11.874, 0.0], [0.0, 0.0, 11.874]], "sites_fractional": [["O", 0.9836, 0.9437, 0.5987], ["Ge", 0.0702, 0.0559, 0.5737], ["Ta", 0.8753, 0.9464, 0.7241], ["O", 0.4301, 0.7898, 0.7414], ["Ge", 0.7278, 0.9201, 0.337], ["O", 0.6686, 0.4065, 0.6612], ["O", 0.4318, 0.0078, 0.8925], ["Ge", 0.7021, 0.094, 0.5266], ["O", 0.5721, 0.662, 0.4303], ["O", 0.7771, 0.9547, 0.1984], ["Ta", 0.9833, 0.2017, 0.0305], ["O", 0.4627, 0.253, 0.656], ["O", 0.9278, 0.6323, 0.0339], ["O", 0.7025, 0.5485, 0.053], ["O", 0.7804, 0.0529, 0.6415], ["Ta", 0.1626, 0.5579, 0.2815], ["O", 0.6036, 0.1392, 0.1923], ["O", 0.1304, 0.6598, 0.4063], ["Ta", 0.1584, 0.2505, 0.7738], ["O", 0.7204, 0.4898, 0.4483], ["O", 0.1393, 0.3062, 0.6186], ["Ge", 0.6362, 0.9964, 0.1635], ["O", 0.7602, 0.8168, 0.433], ["O", 0.1715, 0.0269, 0.4684], ["O", 0.6868, 0.6615, 0.618], ["O", 0.0904, 0.4632, 0.4473], ["O", 0.8964, 0.6273, 0.4871], ["O", 0.7373, 0.4001, 0.8956], ["O", 0.2353, 0.6599, 0.7585], ["O", 0.7551, 0.416, 0.2279], ["Ta", 0.1262, 0.5487, 0.796], ["Ta", 0.5084, 0.4034, 0.6774], ["Ta", 0.1257, 0.9433, 0.9235], ["O", 0.9133, 0.3933, 0.0583], ["O", 0.897, 0.3428, 0.3945], ["O", 0.4527, 0.498, 0.0425], ["O", 0.9801, 0.4855, 0.849], ["Ta", 0.7336, 0.6591, 0.4557], ["O", 0.244, 0.914, 0.8212], ["Ge", 0.3418, 0.1085, 0.9506], ["O", 0.1258, 0.2576, 0.1007], ["O", 0.5579, 0.0665, 0.5238], ["O", 0.4052, 0.1939, 0.0484], ["O", 0.1998, 0.4129, 0.7943], ["O", 0.5214, 0.3809, 0.841], ["Ta", 0.4044, 0.4882, 0.2014], ["Ge", 0.4382, 0.1241, 0.5849], ["O", 0.046, 0.2505, 0.8819], ["O", 0.8046, 0.6165, 0.8432], ["Ta", 0.6975, 0.7019, 0.7726], ["Ge", 0.3923, 0.9341, 0.7609], ["O", 0.2896, 0.1978, 0.8427], ["Ta", 0.6259, 0.9885, 0.869], ["Ta", 0.8671, 0.5087, 0.9524], ["O", 0.9883, 0.1653, 0.5184], ["Ge", 0.2398, 0.1374, 0.4017], ["O", 0.0042, 0.9403, 0.821], ["O", 0.7635, 0.0453, 0.4049], ["Ta", 0.9053, 0.3679, 0.232], ["O", 0.4868, 0.4584, 0.5271], ["O", 0.3591, 0.5493, 0.3538], ["O", 0.1211, 0.1094, 0.7035], ["O", 0.6279, 0.1581, 0.8703], ["O", 0.4228, 0.5337, 0.7217], ["Ta", 0.0296, 0.32, 0.5051], ["Ge", 0.5188, 0.238, 0.1284], ["O", 0.2516, 0.4016, 0.2457], ["O", 0.7078, 0.2402, 0.5056], ["Ge", 0.707, 0.2584, 0.9378], ["O", 0.1409, 0.5999, 0.9492], ["O", 0.019, 0.0553, 0.0089], ["Ta", 0.7694, 0.3779, 0.5394], ["Ge", 0.3648, 0.6671, 0.6938], ["O", 0.1353, 0.2505, 0.3726], ["Ge", 0.6916, 0.5487, 0.203], ["Ge", 0.0675, 0.6774, 0.0491], ["Ge", 0.4504, 0.588, 0.4634], ["O", 0.0617, 0.5825, 0.6501], ["O", 0.228, 0.0395, 0.0075], ["O", 0.279, 0.587, 0.1686], ["O", 0.5973, 0.9695, 0.0284], ["Ge", 0.0384, 0.5955, 0.5056], ["O", 0.548, 0.5495, 0.2343], ["O", 0.4574, 0.3345, 0.2178], ["Ta", 0.5784, 0.4816, 0.948], ["O", 0.7833, 0.994, 0.8496], ["O", 0.5871, 0.602, 0.8504], ["O", 0.5861, 0.9208, 0.2833], ["O", 0.646, 0.8227, 0.8586], ["Ge", 0.1947, 0.268, 0.2266], ["O", 0.546, 0.9739, 0.7337], ["O", 0.8207, 0.8052, 0.7154], ["O", 0.6125, 0.3188, 0.0427], ["O", 0.8298, 0.1952, 0.9817], ["O", 0.3617, 0.6718, 0.5468], ["O", 0.3493, 0.0269, 0.6503], ["O", 0.9153, 0.3799, 0.6055], ["O", 0.2726, 0.1433, 0.2569], ["O", 0.9291, 0.2193, 0.1898], ["O", 0.0364, 0.4596, 0.2391], ["O", 0.3571, 0.1806, 0.474], ["O", 0.0885, 0.6688, 0.193], ["O", 0.097, 0.8176, 0.011], ["O", 0.7558, 0.6466, 0.2872]]}, "structure_after_r2scan": {"lattice_angstrom": [[11.814, 0.193, 0.41], [0.193, 11.895, 0.019], [0.41, 0.019, 11.868]], "sites_fractional": [["O", 0.0027, 0.9425, 0.5994], ["Ge", 0.0811, 0.0591, 0.5746], ["Ta", 0.8839, 0.9369, 0.7245], ["O", 0.4343, 0.7926, 0.7379], ["Ge", 0.7276, 0.9241, 0.3308], ["O", 0.6659, 0.4086, 0.6657], ["O", 0.4338, 0.0108, 0.892], ["Ge", 0.7147, 0.0896, 0.5273], ["O", 0.57, 0.6624, 0.432], ["O", 0.7728, 0.9543, 0.1869], ["Ta", 0.9807, 0.2057, 0.0323], ["O", 0.459, 0.2565, 0.66], ["O", 0.9172, 0.6311, 0.0243], ["O", 0.7025, 0.5423, 0.0518], ["O", 0.7879, 0.0386, 0.6378], ["Ta", 0.1396, 0.5618, 0.2755], ["O", 0.5919, 0.1382, 0.1873], ["O", 0.1174, 0.6642, 0.4012], ["Ta", 0.1633, 0.2513, 0.7718], ["O", 0.7194, 0.4911, 0.4515], ["O", 0.1401, 0.3081, 0.6138], ["Ge", 0.6292, 0.9951, 0.1623], ["O", 0.758, 0.8143, 0.42], ["O", 0.1893, 0.0345, 0.4665], ["O", 0.682, 0.6712, 0.6176], ["O", 0.0831, 0.4668, 0.4387], ["O", 0.8901, 0.6266, 0.4927], ["O", 0.7407, 0.3942, 0.8935], ["O", 0.2274, 0.6704, 0.7602], ["O", 0.745, 0.4113, 0.2329], ["Ta", 0.1308, 0.5465, 0.7909], ["Ta", 0.5056, 0.4058, 0.6848], ["Ta", 0.1255, 0.9414, 0.9229], ["O", 0.9119, 0.3879, 0.0564], ["O", 0.8967, 0.3392, 0.398], ["O", 0.4501, 0.5038, 0.0494], ["O", 0.9868, 0.4817, 0.8456], ["Ta", 0.7305, 0.6597, 0.4524], ["O", 0.2509, 0.9199, 0.8183], ["Ge", 0.3358, 0.1066, 0.9584], ["O", 0.1247, 0.2512, 0.103], ["O", 0.5693, 0.0689, 0.5236], ["O", 0.3959, 0.2008, 0.0459], ["O", 0.2117, 0.4118, 0.7804], ["O", 0.5177, 0.3837, 0.8479], ["Ta", 0.3993, 0.4933, 0.2121], ["Ge", 0.4449, 0.1323, 0.5817], ["O", 0.0471, 0.2595, 0.8817], ["O", 0.8035, 0.6036, 0.835], ["Ta", 0.6998, 0.6997, 0.7719], ["Ge", 0.4008, 0.9392, 0.7593], ["O", 0.2837, 0.193, 0.8491], ["Ta", 0.6254, 0.9865, 0.8707], ["Ta", 0.8639, 0.5036, 0.9493], ["O", 0.9936, 0.1673, 0.5236], ["Ge", 0.2561, 0.1456, 0.3978], ["O", 0.0094, 0.9327, 0.821], ["O", 0.775, 0.0415, 0.3992], ["Ta", 0.8966, 0.3638, 0.2355], ["O", 0.4924, 0.458, 0.5346], ["O", 0.3666, 0.5302, 0.3694], ["O", 0.1258, 0.1127, 0.7031], ["O", 0.6319, 0.1556, 0.8747], ["O", 0.4232, 0.5423, 0.7305], ["Ta", 0.0338, 0.3211, 0.5062], ["Ge", 0.5064, 0.238, 0.1269], ["O", 0.2397, 0.4104, 0.2293], ["O", 0.7186, 0.2363, 0.5176], ["Ge", 0.7082, 0.2547, 0.9391], ["O", 0.1387, 0.5888, 0.9483], ["O", 0.0206, 0.0595, 0.0012], ["Ta", 0.7721, 0.3779, 0.5389], ["Ge", 0.3636, 0.6747, 0.6974], ["O", 0.1442, 0.255, 0.372], ["Ge", 0.6878, 0.547, 0.2029], ["Ge", 0.0553, 0.6745, 0.0403], ["Ge", 0.4517, 0.5838, 0.4685], ["O", 0.0663, 0.5817, 0.6475], ["O", 0.2269, 0.028, 0.0152], ["O", 0.2753, 0.6029, 0.1926], ["O", 0.5866, 0.9658, 0.0315], ["Ge", 0.0321, 0.597, 0.5087], ["O", 0.5432, 0.5548, 0.2345], ["O", 0.4483, 0.3369, 0.2214], ["Ta", 0.5769, 0.4815, 0.95], ["O", 0.7858, 0.9885, 0.8505], ["O", 0.5858, 0.6044, 0.8552], ["O", 0.5832, 0.9285, 0.2914], ["O", 0.6495, 0.8204, 0.8628], ["Ge", 0.1983, 0.2709, 0.2202], ["O", 0.5568, 0.9699, 0.7339], ["O", 0.8332, 0.7956, 0.7166], ["O", 0.6068, 0.3178, 0.0436], ["O", 0.8301, 0.192, 0.9843], ["O", 0.3584, 0.6721, 0.551], ["O", 0.3596, 0.0337, 0.6514], ["O", 0.9128, 0.3858, 0.6061], ["O", 0.2893, 0.1526, 0.2508], ["O", 0.9212, 0.2143, 0.1914], ["O", 0.0209, 0.4575, 0.2345], ["O", 0.3689, 0.1877, 0.4695], ["O", 0.0649, 0.6659, 0.1848], ["O", 0.0937, 0.8121, 0.0061], ["O", 0.7582, 0.6392, 0.2821]]}, "run_times": ["r²SCAN and HSE06 on the channel's crystal in our DFT code (4 atoms): 11 s on 16 vCPUs (Intel Xeon).", "melt, quench and vibrations of the glass with PET-MAD, 6 runs (104 atoms): 2,083 to 2,254 s each on 4 vCPUs (AMD EPYC).", "r²SCAN relaxation of the glass in our DFT code, 6 runs (104 atoms): 156 to 1,776 s each on 16 vCPUs (AMD EPYC, Intel Xeon).", "levels of the glass in our DFT code, once with HSE06 and twice with dielectric-dependent PBE0, 6 runs (104 atoms): 282 to 1,200 s each on 16 vCPUs (AMD EPYC, Intel Xeon).", "melt and quench of the insulator on the channel with PET-MAD, 10 runs (281 atoms): 874 to 1,726 s each on 16 vCPUs (AMD EPYC, Intel Xeon).", "r²SCAN relaxation of the stack in our DFT code, 10 runs (371 atoms): 359 to 743 s each on 16 vCPUs (AMD EPYC, Intel Xeon)."]}